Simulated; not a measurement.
{"step": "WCp2* + O* → W(Cp)* + cyclo[CH(O)CHCHCHCH]*", "abbreviations": {"Cp": "cyclopentadienyl, C5H5"}, "face": "W(110)", "about": "Part of a network of reactions for the thermal atomic layer deposition of W on itself. The slab was cut from the crystal at rev-vdW-DF2's lattice (a = 3.172 Å), and is 6.7 Å thick, with its lowest 50% of atoms held. In rev-vdW-DF2's tests of this slab with Cl, CO and an adatom, a finer k-mesh than the energies' moved an energy of adsorption by up to 0.04 eV (2.1%), a wider cell (where the site was the same) by 0.010 eV (0.5%), and more held layers by 0.02 eV (0.8%), where the percentages are of those energies' mean size.", "method": "Plane-wave PAW DFT in our DFT code. rev-vdW-DF2 made the structures and vibrations, from starts that learned potentials proposed, and r²SCAN+rVV10, optB88-vdW and RPBE are single points on those structures. optB88-vdW is close kin to rev-vdW-DF2, so their agreement shows little, and RPBE has no dispersion, so it binds large fragments too weakly. A star marks what is adsorbed. Each fragment is alone in its cell on a clean face, where a film that grows is crowded and rough. Energies are electronic, with no zero-point energy unless they say so. The slab is W100, with its lowest 50 atoms held, in a cell of 1.78 nm² by 25 Å, with a dipole correction. Its k-mesh is 2×2 shifted for structures and 3×3 shifted for energies, which are extrapolated from a Gaussian smearing of 0.2 eV. Each energy had a search for lower electronic states. rev-vdW-DF2's also tested for a magnet, and the other methods have spin only where it found one. Wavenumbers are with the slab held still, so by the reduced mass the stretch of a bond to one of its atoms is too low, by up to about half where that atom is much the lighter. Reactants and products are each at their lowest found, and apart, from runs that aren't among those timed here. Atoms count as bonded within 1.22 times the sum of their covalent radii plus 0.1 Å, and hollows of different stacking aren't told apart.", "search": "The learned potential PET-MAD began 32 scans, and refined the lowest. Another learned potential climbed from 32 copies of the lowest tops. DFT tried 2 of the lowest paths, and a lower one may exist. Moves between sites and conformers are taken to be faster than the step. One calculator jumped between all these structures, which is the likely cause of any warning on its trajectory's energy.", "known_errors": ["Against 15 barriers of small molecules on Ru, Rh, Ir and NiAl, derived from measurements (three are those of functionals that match molecular beams, one of them RPBE), the mean absolute error was 0.41 eV (46% of the mean size) in rev-vdW-DF2, 0.50 (55%) in r²SCAN+rVV10, 0.35 (39%) in optB88-vdW and 0.16 (18%) in RPBE. On average rev-vdW-DF2 put the 7 from the gas 0.56 eV (77%) too low, the 5 splittings on the surface 0.29 eV (31%) too low and the 3 recombinations 0.28 eV (22%) too high. In rev-vdW-DF2, 29 differences between them of over 0.2 eV (0.87 on average) were 58% off, and 86% had the right sign. So rev-vdW-DF2 missed our pass mark (0.2 eV and 25%, with differences under 50% off and 85% right in sign). RPBE met it. Trends between faces are barely tested. No measured case had a halogen, a precursor or a large ligand, or was on Mo or a silicide.", "In all 26 whole reactions that were checked against tabulated enthalpies (of metal halides, carbonyls and RuO₄), all four methods put the way from the gaseous precursor to the film too far uphill, by a mean 1.6 to 1.9 eV a molecule (47% to 57% of the mean size). Their spread doesn't show this error, and how it's shared among the steps is unknown.", "A random 162 steps were searched again on PET-MAD alone, about three times as hard and from another seed. In rev-vdW-DF2 its top was over 0.1 eV lower (about 14% of a typical barrier) in 24, and that much higher in 11. Only 10 of the lower ones were converged saddles that lead to the products, and those were at most 0.5 eV lower.", "As a test of the program alone, VASP made r²SCAN+rVV10 single points on the same structures for 1099 steps of smaller fragments without spin. Its barriers differed from our DFT code's by a mean 0.004 eV (0.6% of their mean size), and by at most 0.03."], "outcome": "The top is a saddle that was converged on DFT's forces, with a negative curvature along its mode. DFT relaxations from its two sides gave the structures before and after it. Those could stop at 0.05 eV/Å, so either may be a shelf and no true minimum. It's the highest point of a path of several stages, not all of which DFT followed.", "top_above_the_reactants_eV": {"rev-vdW-DF2": 2.3, "r²SCAN+rVV10": 2.5, "optB88-vdW": 2.2, "RPBE": 2.28, "range": "0.30 eV, 13% of their mean size (0.30 eV without RPBE)"}, "reaction_energy_eV": {"rev-vdW-DF2": 1.63, "r²SCAN+rVV10": 1.66, "optB88-vdW": 1.5, "RPBE": 1.22, "range": "0.44 eV, 29% of their mean size (0.16 eV without RPBE)", "signs": "agree"}, "rates": {"about": "By transition-state theory, at kT/h over the highest in free energy of the top and the two sides, with no tunnelling, diffusion or count of equivalent paths. Where two fragments meet, a constant is per site, and is to be multiplied by both coverages. The adsorbate's atoms vibrate harmonically on a rigid slab, with imaginary modes and those under 50 cm⁻¹ raised to that, which understates the entropy of what is loosely bound.", "°C": [200, 300, 400], "forward": {"rev-vdW-DF2_zero_point_change_to_the_top_eV": 0.06, "rev-vdW-DF2_prefactor_over_the_top_at_300_°C_per_s": "4.9e+12", "log10_rate_constant_per_s": {"rev-vdW-DF2": [-12.5, -8.1, -5.0], "r²SCAN+rVV10": [-14.6, -9.9, -6.5], "optB88-vdW": [-11.4, -7.2, -4.3], "RPBE": [-12.3, -7.9, -4.9], "range": [3.2, 2.7, 2.2], "range_without_RPBE": [3.2, 2.7, 2.2]}}, "backward": {"rev-vdW-DF2_zero_point_change_to_the_top_eV": -0.07, "rev-vdW-DF2_prefactor_over_the_top_at_300_°C_per_s": "2.6e+12", "log10_rate_constant_per_s": {"rev-vdW-DF2": [5.9, 7.1, 7.9], "r²SCAN+rVV10": [4.1, 5.6, 6.6], "optB88-vdW": [5.6, 6.9, 7.7], "RPBE": [1.7, 3.6, 5.0], "range": [4.2, 3.5, 2.9], "range_without_RPBE": [1.8, 1.5, 1.3]}}}, "in_rev-vdW-DF2": {"apart": {"WCp2*": "W to 4 W; C to 1 W (×4); C to 2 W; C to 3 W", "O*": "O to 3 W", "W(Cp)*": "W to 4 W", "cyclo[CH(O)CHCHCHCH]*": "O to 2 W; C to 2 W; C to 1 W (×2); C to 3 W"}, "along_the_path": {"before": {"eV_against_the_top_on_the_structures_mesh": -1.59, "parting_W1–C16_Å": 2.41, "forming_C18–O22_Å": 2.56, "bonded": "W to 4 W; C to 1 W (×4); C to 3 W; O to 3 W"}, "top": {"eV_against_the_top_on_the_structures_mesh": 0.0, "parting_W1–C16_Å": 2.31, "forming_C18–O22_Å": 1.65, "bonded": "W to 4 W; C to 2 W (×2); C to 1 W (×2); O to 3 W"}, "after": {"eV_against_the_top_on_the_structures_mesh": -0.05, "parting_W1–C16_Å": 2.31, "forming_C18–O22_Å": 1.51, "bonded": "W to 4 W; C to 2 W (×2); C to 1 W (×2); O to 2 W"}}, "at_the_top": {"bonds_to_the_slab_Å": {"W1–W(s)": [2.57, 2.65, 2.68, 3.37], "C12–W(s)": [2.25, 2.54], "C14–W(s)": [2.42, 2.52], "C16–W(s)": [2.26], "C20–W(s)": [2.21], "O22–W(s)": [2.05, 2.13, 2.43]}, "own_bonds_Å": {"W1–C2": 2.32, "W1–C4": 2.35, "C2–C4": 1.43, "W1–C6": 2.42, "C4–C6": 1.43, "W1–C8": 2.43, "C6–C8": 1.42, "W1–C10": 2.38, "C2–C10": 1.44, "C8–C10": 1.42, "C12–C14": 1.5, "W1–C16": 2.31, "C14–C16": 1.55, "W1–H17": 2.15, "C16–C18": 1.51, "C12–C20": 1.5, "C18–C20": 1.47, "C18–O22": 1.65}, "bader_charge_e": -1.69, "bader_charges_e": {"W1": 0.62, "C2": -0.17, "C4": -0.14, "C6": -0.13, "C8": -0.11, "C10": -0.15, "C12": -0.3, "C14": -0.34, "C16": -0.4, "C18": 0.24, "C20": -0.24, "O22": -1.06}, "work_function_eV": {"clean": 5.04, "with_it": 4.13}, "d_band_centre_of_the_bonded_atoms_when_clean_eV": 0.01, "largest_move_of_a_slab_atom_Å": 0.2, "wavenumbers_cm-1": "209i 47 62 74 103 116 146 154 210 250 281 290 305 310 317 364 408 440 517 568 573 582 672 707 750 776 784 799 804 812 815 849 857 879 885 903 928 983 986 988 1001 1032 1034 1044 1099 1102 1169 1179 1198 1233 1266 1272 1337 1348 1399 1406 2807 2934 2980 2984 3042 3073 3123 3135 3151 3154", "structure_Å": "W1 0.00 0.00 2.08; C2 -0.68 0.47 4.25; H3 -1.46 -0.12 4.72; C4 -0.88 1.66 3.48; H5 -1.83 2.15 3.28; C6 0.40 2.15 3.11; H7 0.61 3.09 2.59; C8 1.40 1.26 3.61; H9 2.47 1.36 3.46; C10 0.73 0.23 4.33; H11 1.22 -0.60 4.84; C12 -1.42 -4.42 2.02; H13 -2.12 -5.07 2.56; C14 -1.69 -2.95 1.96; H15 -2.54 -2.56 2.55; C16 -0.34 -2.27 2.30; H17 -0.52 -1.72 3.25; C18 0.69 -3.35 2.55; H19 1.32 -3.21 3.44; C20 0.04 -4.64 2.31; H21 0.31 -5.51 2.91; O22 1.88 -3.24 1.41; W(s) -0.67 -1.72 0.13; W(s) -1.56 0.85 0.11; W(s) 2.11 -1.69 0.07; W(s) 1.26 0.85 0.00; W(s) -2.45 -4.37 0.01; W(s) 0.27 -4.51 0.11; W(s) 3.08 -4.37 0.06"}}, "notes": ["Whatever has over nine atoms other than H is in a wider cell than the rest. Each energy is taken against its own cell's clean slab."], "doubts": ["Some of these results are doubtful; see the notes after them."], "notes_on_the_results": {"doubts": ["WCp2* has a ring that lies on the slab, and holds its W by only one carbon, so it's well on the way to splitting."]}, "run_times": ["a search for a fragment's poses with the learned potential PET-MAD (121 atoms): 805 s on 16 vCPUs (AMD EPYC).", "a search for a step's saddles with the learned potential PET-MAD (122 atoms): 1,712 s on 16 vCPUs (AMD EPYC).", "rev-vdW-DF2 search for a saddle and its ends in our DFT code, with the learned potential PET-MAD choosing the steps (122 atoms): 7,314 s on 16 vCPUs (Intel Xeon).", "rev-vdW-DF2 relaxation of a slab in our DFT code (100 atoms): 89 s on 16 vCPUs (AMD EPYC).", "rev-vdW-DF2 single point on a slab in our DFT code, with a search for lower electronic states, 3 runs (100 to 122 atoms): 66 to 1,330 s each on 16 vCPUs (AMD EPYC, Intel Xeon).", "r²SCAN+rVV10 single point on a slab in our DFT code, with a search for lower electronic states, 2 runs (100 to 122 atoms): 385 to 1,544 s each on 16 vCPUs (AMD EPYC, Intel Xeon).", "optB88-vdW single point on a slab in our DFT code, with a search for lower electronic states, 2 runs (100 to 122 atoms): 130 to 204 s each on 16 vCPUs (AMD EPYC).", "RPBE single point on a slab in our DFT code, with a search for lower electronic states, 2 runs (100 to 122 atoms): 148 to 159 s each on 16 vCPUs (Intel Xeon).", "searches for saddles and their ends with a learned potential, and not DFT (122 atoms): 29 s on one shared H100.", "rev-vdW-DF2 force constants of an adsorbate by finite differences in our DFT code, 4 runs (122 atoms): 979 to 1,558 s each on 16 vCPUs (AMD EPYC)."]}